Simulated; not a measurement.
{"formula": "Na4CaCl6", "space_group": "Cmcm", "property": "orbital make-up of the electronic states", "method": {"name": "r²SCAN, with Löwdin's projections of the states", "program": "our DFT code", "known_error": "In our tests on 61 crystals, our DFT code and VASP agreed within 0.05 eV on a centre and 1 point on a share nine times in ten, but another choice of orbitals often changes a share by 10 to 60% of itself, and typically moves a centre by 0.1 eV, or by 0.3 for an early metal's d and 0.7 for a metal's p."}, "notes": ["Our DFT code projects the states on free atoms' orbitals, made orthogonal by Löwdin's method, and our own script averages over energy, so counts and shares are approximate.", "A shell's centre is the mean energy of the middle 80% of its filled states, over all its element's atoms, and its marks are the means around their 10% and 90% points. Its count includes its share of the bonds, so a formally empty shell has one too.", "Energies are from the valence-band top, and states are counted down to −17 eV. A shell may have gaps between its marks, so its centre is a mean and needn't be a level. Weight in a distant band can pull a mark far out, and the centre too.", "The shares of the highest filled and the lowest empty state are means over any states that are degenerate with them. Those within 0.3 eV can differ, since a flatter band nearby can outweigh that state.", "The rest of the states lies in shells that aren't named, such as most elements' outer s, or in no orbital, as between the atoms. Most metals' empty p shells aren't projected on, so their neighbours' counts and shares take in part of that weight.", "The empty d shell of Ca is projected on for the shares, and not for the counts.", "The d shell of Ca is wide enough to take in part of the neighbours' states, so its weight in the filled states can be too high.", "The remaining notes are on the crystal's structure and ground state.", "The gap of a halide in r²SCAN is typically 25 to 35% too narrow, by our tests."], "values": {"filled_shells": {"Cl 3p": {"electrons_per_atom": 5.8, "centre_eV": -1.08, "lower_mark_eV": -2.1, "upper_mark_eV": -0.3}}, "shares_within_0.3_eV_of_the_valence_band_top_percent": {"Cl 3p": 99, "the rest": 1}, "shares_within_0.3_eV_of_the_conduction_band_bottom_percent": {"Ca 3d": 73, "Cl 3p": 4, "the rest": 23}, "shares_of_the_highest_filled_state_percent": {"Cl 3p": 99}, "shares_of_the_lowest_empty_state_percent": {"Ca 3d": 75, "Cl 3p": 3, "the rest": 21}}, "structure": {"cell": {"a": 3.869, "b": 13.062, "c": 19.964}, "sites": [["Na", "8f", 0, 0.094, 0.1274], ["Na", "8f", 0, 0.36, 0.0401], ["Ca", "4c", 0, 0.845, 0.25], ["Cl", "4a", 0, 0, 0], ["Cl", "4c", 0, 0.1961, 0.25], ["Cl", "8f", 0, 0.2718, 0.5874], ["Cl", "8f", 0, 0.4451, 0.167]], "relaxed_in": "r²SCAN", "starting_structure": "a calculated one from the Alexandria database"}, "ground_state": {"method": "r²SCAN", "program": "our DFT code", "energy_above_hull_meV_per_atom": 18, "magnetic_order": "none"}, "run_times": {"this_property": ["Our DFT code, r²SCAN single point with density of states, 2 runs (22 atoms, 147 k-points, 675-point k-mesh for the density of states): 67 to 76 s each on 16 vCPUs (Intel Xeon).", "Of these, the runs added for the analysis of the shells (methods run: r²SCAN) used 18 vCPU-minutes.", "Of these, the runs added for the analysis of the band edges (methods run: r²SCAN) used 20 vCPU-minutes.", "A calculation may also rest on runs that weren't added for it."]}}